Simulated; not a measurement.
{"formula": "Na2Pb2MgO6", "space_group": "C2/m", "property": "spin–orbit splittings at the band edges", "method": {"name": "r²SCAN with spin–orbit coupling", "program": "dft", "known_error": "In our tests on 11 semiconductors with no atom heavier than tellurium, r²SCAN's split-off energies were typically 5% under the measured ones (in Carrier and Wei, arXiv:cond-mat/0403409), while its gaps are usually too narrow, and its spin splittings have had only one test against measurement (Sakano et al., arXiv:1205.3005)."}, "notes": ["The bands, and so the gap, were made self-consistent with spin–orbit coupling, with no atom moved.", "The crystal has an inversion, which with time reversal keeps every level twofold, so no band's spins are split.", "Coordinates of k are in the reciprocal axes of the conventional cell.", "The remaining notes are on the crystal's structure and ground state.", "The gap in r²SCAN is typically 20 to 30% too narrow, by our tests."], "values": {"r²SCAN_gap_without_the_coupling_eV": 1.89, "r²SCAN_gap_with_the_coupling_eV": 1.9, "valence_top_at": "near k = (0.15, 0.98, −0.1)", "conduction_bottom_at": "Γ", "valence_spin_splitting_meV": 0, "valence_spin_splitting_coefficient_α_eV_Å": 0, "conduction_spin_splitting_meV": 0, "conduction_spin_splitting_coefficient_α_eV_Å": 0}, "structure": {"cell": {"a": 5.586, "b": 9.742, "c": 5.806, "beta": 107.53}, "sites": [["Na", "4g", 0, 0.162, 0], ["Pb", "4h", 0, 0.3354, 0.5], ["Mg", "2c", 0, 0, 0.5], ["O", "4i", 0.2537, 0, 0.3045], ["O", "8j", 0.2257, 0.1697, 0.7074]], "relaxed_in": "r²SCAN", "starting_structure": "a calculated one from the Alexandria database"}, "ground_state": {"method": "r²SCAN", "program": "dft", "energy_above_hull_meV_per_atom": 41, "magnetic_order": "none"}, "notes_on_the_results": {"notes": ["Without the coupling, neither edge is a threefold level that lies clear of the other bands, so no split-off energy is given."]}, "run_times": {"this_property": ["r²SCAN+SOC single point with band energies (11 atoms, 4×4×4 k-mesh, with a search for the band edges over many further k-points): 11 s on 16 vCPUs (Intel Xeon)."]}}